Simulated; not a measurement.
{"formula": "Mg2GeO4", "space_group": "Fd-3m", "property": "point defect", "of": {"defect": "Al on Mg's site"}, "method": {"name": "r²SCAN supercell at one k-point, searched from several starting structures in PBEsol, corrected for its size, and set against HSE06's band edges", "program": "VASP 6.6.1, with our DFT code for the band edges and the permittivity, and pydefect 0.10.1 for the correction", "known_error": "Twenty donors' levels were 0.15 eV from measured ones on average, but the seven deeper than 0.1 eV were 0.4 off and the worst 1.4; formation energies were 0.5 eV off for Schottky and Frenkel pairs, nearly all in halides, and a like calculation of neutral oxygen vacancies was 0.8 eV off."}, "notes": ["Charges from +1 to −1 were calculated, in a supercell of 84 atoms whose images lie 10.1 Å apart. There, at one mean-value k-point, away from Γ, VASP relaxed seven defect structures with PBEsol, and then, with r²SCAN, the best at each charge that the defect held. A relaxation stops, often at its first step in the second functional, once it is predicted to gain under 4 meV more in the first or 8 meV in the second, and that gain is counted. One that runs out of steps may have up to 50 meV left. The size correction (after Kumagai and Oba) uses a static permittivity of 8.0.", "The remaining notes are on the crystal's structure and ground state.", "The measured crystal that matches it was made under high pressure, and may be only metastable at normal pressure.", "The gap in r²SCAN is typically 20 to 30% too narrow, by our tests."], "caution": "Some of these results are doubtful; see the notes after them.", "values": {"host_band_gap_eV": 5.22, "stable_charges": [1, 0], "further_charges_may_be_stable": true, "transition_levels": [{"charges": "+1/0", "above_valence_band_eV": null, "below_conduction_band_eV": null}], "formation_energy_with_fermi_level_at_valence_band_top_eV": {"+1": -3.17, "0": null}, "formation_energy_with_fermi_level_in_mid_gap_eV": -0.56, "growth_for_these_energies": {"favours_the_defect": "most", "chemical_potentials_from_elements_at_0_K_eV": {"Al": -4.13, "Mg": -3.45}, "in_equilibrium_with": ["elemental Ge", "solid MgGeO₃ from the Materials Project", "solid MgAl₂O₄ from the Materials Project"]}, "unpaired_electrons": {"+1": 0, "0": 1}}, "structure": {"origin_choice": 2, "cell": {"a": 8.248}, "sites": [["Mg", "16c", 0, 0, 0], ["Ge", "8b", 0.375, 0.375, 0.375], ["O", "32e", 0.2502, 0.2502, 0.2502]], "relaxed_in": "r²SCAN", "starting_structure": "a measured one from the Crystallography Open Database"}, "ground_state": {"method": "r²SCAN", "program": "our DFT code", "energy_above_hull_meV_per_atom": 0, "magnetic_order": "none"}, "notes_on_the_results": {"notes": ["Aligned by the mean electrostatic potential, HSE06's valence-band top lies 0.84 eV below r²SCAN's, and its conduction-band bottom 0.25 eV above r²SCAN's, whose gap is 4.13 eV with the supercell's settings. Unless it is said below, a deep level stays put while those edges move, so its depth changes by that edge's shift.", "It isn't known whether the defect can turn negative.", "At a charge of +1, it has 6 O at 1.94 Å, where Mg had 6 O at 2.06 Å. At a charge of 0 the defect has the localised electron. 35% of its orbital is on one Ge, with 52% in all on four O nearby. The Ge's 4 bonds to O, of 1.79 to 1.84 Å, lengthen by between 0.10 and 0.26 Å.", "The following capture's numbers are only for information, and aren't settled, since the energy of one of its two charges isn't. At a charge of 0 the defect can capture a hole from the valence-band top, which frees 4.69 eV. The atoms then move, by 1.6 amu^½ Å in mass-weighted distance, and give 1.65 eV to phonons, so the emission peaks at 3.04 eV. Of that relaxation, 0.34 eV is the correction for the cell's size, mostly for the ions' polarisation beyond it. The motion and its forces are only those within the cell. By the forces that set off that motion, the phonons' mean energy is 74 meV, and so the Huang–Rhys factor is 22. That makes the band 0.82 eV wide at half its height in the cold, and 0.87 eV at 300 K. The two states' parabolas cross 1.4 eV up, which is the classical barrier to capture without light. Any error in HSE06's gap passes into these energies.", "At a charge of 0 the electron is loosely trapped. In our tests such ones came out up to 1.1 eV deeper than in HSE06, so that charge's energy and levels aren't settled.", "These numbers aren't settled, and are only for information. With the Fermi level at the valence-band top, the formation energy came out at 1.52 eV at a charge of 0. A localised carrier's energy is from an orbital of the distorted cell without it, and moves with its band edge from r²SCAN to HSE06. Counted from the valence-band top, the runs put the level (+1/0) at 4.69 eV.", "O₂ is taken as no richer than at 1000 K and 1 bar, and all else is at 0 K. With the Fermi level less than 3.17 eV above the valence-band top its energy is below zero, so it would form until it had pushed the Fermi level back.", "Only the nearest neighbours are listed, so longer bonds may be left out. HSE06 often makes so wide a gap too narrow, by a few tenths of an eV or, in the widest, by over 2 eV, so levels may lie further from one edge or both than is given, and one just inside the true gap may be missed. The edges' error also passes into the formation energies of charged states, and of those with a shallow or localised carrier.", "The remaining notes are on the crystal's structure and ground state.", "Learned potentials relaxed some other structures of this formula and put them higher, and DFT didn't calculate them, so one may still be lower."]}, "run_times": {"this_property": ["Our DFT code, r²SCAN single point (14 atoms, 4×4×4 k-mesh): 2 s on 4 vCPUs (AMD EPYC).", "Our DFT code, HSE06 single point (14 atoms, 4×4×4 k-mesh): 8 s on 16 vCPUs (AMD EPYC).", "Our DFT code, r²SCAN single point with band energies (14 atoms, 5×5×5 k-mesh, bands at 4 k-points): 2 s on 4 vCPUs (AMD EPYC).", "Our DFT code, r²SCAN DFPT Γ-point phonons, permittivity and Born charges with their ground state (14 atoms, 4×4×4 k-mesh, 4×4×4 k-mesh for the field's response in a reduced basis): 1.7 min on 16 vCPUs (Intel Xeon).", "pydefect, finite-size charge corrections, 9 runs: 1 to 2 s each on 4 vCPUs (Intel Xeon), summing to 17 s.", "Its runs, timed or not, include those on the perfect crystal, and any on an element, but not those behind its hull of competing phases."]}}